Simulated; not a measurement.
{"formula": "Pt2AuZn2", "space_group": "P4/mbm", "property": "optical response and colour of a metal", "method": {"name": "r²SCAN", "program": "dft", "known_error": "In our tests on 21 metals, its reflectance near 633 nm missed the measured one by 4 percentage points in the median, but by 19 to 28 in copper, TiN and AuAl₂, and in an earlier test by 38 in VN."}, "notes": ["The spectrum is that of independent particles, without local fields or spin–orbit coupling. The free electrons' damping isn't calculated, but taken as 0.1 eV. The transitions between bands are smeared by 0.1 eV, and their lifetimes, which would smooth peaks and dips, are left out.", "A reflectance is a flat surface's at normal incidence, and the colour is that of its mirror reflection in daylight. They and ε are means over polarisations. The film is free-standing and has that mean ε, and the sunlight is AM1.5G. The sphere is far smaller than the wavelength, and a value for a range is a mean over photon energy.", "r²SCAN puts the filled d bands of Au too high, so any transitions from them begin too low, in a true metal by some tenths of an eV.", "The lowest plasmon is taken as the first energy at which ε₁ rises through zero with an ε₂ under 2, or under 5 if that zero is sharp."], "structure": {"cell": {"a": 7.378, "c": 2.84}, "sites": [["Pt", "4g", 0.1386, 0.6386, 0], ["Au", "2a", 0, 0, 0], ["Zn", "4h", 0.3406, 0.8406, 0.5]], "relaxed_in": "r²SCAN", "starting_structure": "a calculated one from the Alexandria database"}, "values": {"unscreened_plasma_energy_of_free_electrons_eV": 6.74, "least_unscreened_plasma_energy_over_polarisations_eV": 6.55, "polarisation_of_plasmon_and_onset": "none, as they are those of the mean ε", "lowest_plasmon_eV": null, "interband_onset_eV": null, "reflectance_percent": {"450 nm": 56, "550 nm": 61, "633 nm": 63, "650 nm": 64}, "permittivity_at_633_nm": {"ε1": -8.2, "ε2": 14}, "interband_ε2": {"0.5 eV": 51, "0.75 eV": 32, "1 eV": 28, "1.25 eV": 19, "1.5 eV": 17, "2 eV": 14, "3 eV": 9.1, "5 eV": 6.3}, "plasmonic_quality_−ε1/ε2_at_633_nm": 0.58, "colour_CIELAB": {"L*": 82, "a*": 0, "b*": 5, "C*": 5}, "sunlight_absorbed_by_an_opaque_piece_percent": 31, "daylight_through_a_10_nm_film_percent": 29, "width_of_hyperbolic_range_eV": 0.0, "absorption_of_a_small_sphere_in_water_um2_per_um3": {"400 to 700 nm": 21, "700 to 1350 nm": 4.6}, "mean_interband_ε2_from_800_to_2500_nm": 27}, "ground_state": {"method": "r²SCAN", "program": "dft", "energy_above_hull_meV_per_atom": 91, "magnetic_order": "none"}, "notes_on_the_results": {"notes": ["The free electrons' plasma energy is 6.74 eV (6.5 across c and 7.1 along c). The mean ε₁ first rises through zero at 4.57 eV, but with an ε₂ of 6.2 that is too damped to count as a plasmon. The mean ε has no plasmon up to 24 eV.", "The mean ε₂ of the transitions between bands is already over 1 at 0.3 eV, the lowest energy that is looked at, so no onset is given.", "At 633 nm, by axis, ε is −13 + 14i across c and 0.49 + 15i along c. Depending on the polarisation, it reflects 70% across c and 49% along c, a contrast of 21 points.", "The absorption of a small sphere of it in water has no strong, clear peak between 0.5 and 5 eV, but rises to 62 μm² per μm³ by 5 eV. The sphere's plasmon needs ε₁ near −3.5 and a small ε₂.", "From 6.37 eV to 7.03 eV, ε₁ is negative for one polarisation and positive for another, and that is the widest of several such stretches. But to count as hyperbolic it has to be larger in size than ε₂ in both, and no such range is 0.05 eV wide. Within that stretch it comes nearest at 6.84 eV, where ε is 0.20 + 5.1i across c and −1.2 + 5.7i along c."]}, "run_times": {"this_property": ["r²SCAN single point with independent-particle optics (10 atoms, 400 k-points, 200-point k-mesh for the optics, 150 bands, k·p interpolation between the k-points): 86 s on 4 vCPUs (AMD EPYC)."]}}